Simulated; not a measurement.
{"reaction": "[Fe(H₂O)₆]²⁺ + C₆H₅O₇³⁻ ⇌ [Fe(C₆H₅O₇)(H₂O)₃]⁻ + 3 H₂O", "what": "Binding of C₆H₅O₇³⁻, to give Fe(II) with 1 × citrate, at a net charge of −1", "ligand": {"name": "citrate", "as_a_neutral_molecule": "C₆H₈O₇", "SMILES_without_its_movable_protons,_and_with_its_donors_numbered": "[O-:1]C(CC([O-:4])=[O:5])(CC([O-:6])=[O:7])C([O-:2])=[O:3]"}, "about": "An equilibrium in water at 25 °C and infinite dilution, of the sort that decides what wet etches, cleans and polishes dissolve and keep in solution. A complex here has one central atom, and is given in its lowest form found, with whatever number of bound waters that has. Ions and ligands are crossed to fill series, so many of these species would really precipitate, polymerise or react further, or form too slowly to be seen, and none of that is considered.", "series": ["Binding of C₆H₅O₇³⁻, to give M(II) with 1 × citrate, at a net charge of −1", "Binding of L, with a charge of −3, to give Fe(II) with 1 × L, at a net charge of −1", "Binding of C₆H₅O₇³⁻, to give Fe(II) with n × citrate, at a net charge of +2 − 3n"], "method": {"solvent": "There are two models of the water, both inside a continuum. The fuller one gives each solute 12 explicit outer waters, beyond any that are bound to its centre. The other has no outer waters. The continuum has no hydrogen bonds, and hydrates small or highly charged ions too weakly, so without outer waters a reaction that neutralises charge is often too favourable by many powers of ten.", "structures": "The learned potential OrbMol-v2, with a cheap continuum and corrections from DFT, searched the number of bound waters, the donors, the protons' places, the shape and the conformation. The lowest forms were then relaxed in B3LYP-D4 by PySCF, in C-PCM water with SMD's radii, with def2-SVP on H to F, def2-TZVP on heavier atoms (less the main groups' f functions), and diffuse functions on N, chalcogens and halogens. They were ranked by their free energy in ωB97M-V, the main method, less 8 kJ/mol for each bound water, which is our estimate of its gain from outer waters. The lowest was given outer waters, as were any close second and any likely form with one or two more bound waters, which may last only among outer ones. The lowest of those was then taken, by that method and the potential's vibrations, or by DFT's own where those were in doubt. It's used in every method. The model with no outer waters uses the form from which that cluster was begun, which needn't be its own lowest. Except under its clusters, a species is described below as it is with no outer waters.", "outer_waters": "The learned potential searched about 250 arrangements of the outer waters on that form, and B3LYP-D4 relaxed the whole of the likeliest cluster in which the solute keeps its protons and ligands. Its vibrations are from one-sided differences of DFT's forces, less the potential's estimate of their anharmonic error. A solute X has the chemical potential of X(H₂O)₁₂, less that of (H₂O)₁₂ at a twelfth of the liquid's concentration. One minimum so stands for the liquid's many arrangements. Bound waters may come off as it relaxes, which leaves more than 12 outer ones, and those further ones are subtracted at water's own chemical potential. The solute's conformation isn't searched again among the waters, so it may keep an inner hydrogen bond that they would really open. A free ligand, or an ion with only water's ligands, usually has the mean of two or three independent searches. Any CCSD(T) value with outer waters is ωB97M-V's, plus what CCSD(T) changes in the reaction without them, in which each proton is for this counted as H₃O⁺ less H₂O. There is none if a species has another form among the waters.", "free_energies": "All methods share the terms for nuclear motion: a rigid rotor with B3LYP-D4's unscaled harmonic vibrations, from differences of its forces, with Grimme's free-rotor entropy for modes under about 100 cm⁻¹. Small imaginary wavenumbers, which waters' nearly free turns often give, count as real. The terms include the spin's multiplicity and the symmetry number, which for a complex and its clusters is that of its donors on the nearest ideal polyhedron, halved if it's chiral and its ligand isn't. A linear complex has the whole molecule's, if that is larger. Other forms, conformers and orbital degeneracy aren't counted. Solutes are at 1 mol/L, and water is the pure liquid.", "stand_ins": "So it searched again, with a closed-shell element standing in for the centre, for the forms and outer waters of [Fe(C₆H₅O₇)(H₂O)₃]⁻. DFT relaxed both results with the real element, and the second was taken if it was clearly lower or a new form.", "energies": "Final energies are single points by PySCF, in the def2-TZVPD basis with density fitting, in SMD's continuum of water at 25 °C, with SMD18's radii for Br and I and at least 2 Å for each metal. Elements past Kr have def2's scalar-relativistic core potentials, and there is no other relativity, no spin–orbit coupling and no counterpoise correction. The second continuum is C-PCM, with 1.2 times the van der Waals radii (1.32 Å for H, and at least 2.4 Å for metals) and no surface tensions. The values in a vacuum are on the same structures. There most ions with two or more negative charges don't bind their last electrons, which only the basis holds in. Open shells are unrestricted. Several fillings of the centre's open shell were tried where its levels lie close.", "water": "With outer waters, a water molecule's chemical potential is the step from (H₂O)₁₂ to (H₂O)₁₃, by the means of about 16 searches of each. Without them, it's that of one molecule in the continuum, at 55.34 mol/L.", "properties": "Charges, spins and Wiberg's bond orders are of ωB97M-V's orbitals in SMD, in intrinsic atomic orbitals that are built on the free atoms' Hartree–Fock orbitals. The frontier levels are that calculation's too, where the lowest empty one is often a diffuse state, and the dipole is about the centre of mass.", "tests": "Of 464 species that were searched again with twice the starts, 13 came out over 14 kJ/mol lower with outer waters, which is 2.5 powers of ten in a constant, and 13 as much higher. The largest fall was 25 kJ/mol. Of 925 searches of outer waters on ions that had several, 1 ended over 25 kJ/mol above their middle one, or the lower of two. Such a stray is left out, but wouldn't be noticed in a complex with a ligand, which nearly always has only one. In 189 reactions with no outer waters, ωB97M-V/def2-QZVPPD was 2.9 kJ/mol from the main method on average (4.2% of their free energies' mean size). In 189 reactions with no outer waters, ωB97M-V by Psi4 was 0.9 kJ/mol from the main method on average (1.3% of their free energies' mean size).", "runs": "The runs below include those on rival forms, whose warnings needn't apply to the forms that are used."}, "results": [{"model": "with 12 outer waters", "equation": "[Fe(H₂O)₆]²⁺ + C₆H₅O₇³⁻ ⇌ [Fe(C₆H₅O₇)(H₂O)₃]⁻ + 3 H₂O", "known_error": "Against 553 binding constants that were measured, or follow from measured constants, ωB97M-V's values with 12 outer waters were 2.5 powers of ten off on average (50% of their mean size), with a mean error of +1.8. The other methods' average misses were: PBE0-D3(BJ) 3.3, r²SCAN-D4 2.9, CCSD(T) 2.5 (on 131). Between like-charged cases that differ only in the ion or the ligand, the 2741 changes were off by 67% of their measured mean size, and 92% of the 1754 of a power of ten or more had the right sign. Within one oxidation state, the 2708 changes were off by 67% of their measured mean size, and 92% of the 1736 of a power of ten or more had the right sign. The check of ωB97M-V, whose marks were 2 powers of ten, 50% and 85%, was missed. For the 80 with a ligand that we class, like this one, as binding by three or more donors, the mean error was +6.2, with a standard deviation of 4.0. For the 16 with this case's charges, the mean error was +4.6, with a standard deviation of 1.6. For the 8 with this ion, the mean error was +4.6, with a standard deviation of 3.8. For the 14 with this ligand, the mean error was +4.2, with a standard deviation of 1.5.", "scatter": "Independent searches of one solute's outer waters scatter by about 6 kJ/mol, which here is a standard deviation of about 1.3 in the value.", "log₁₀ K of binding": {"ωB97M-V": 10.6, "PBE0-D3(BJ)": 13.9, "r²SCAN-D4": 13.1}, "agreement": "The 3 methods agree in sign, and span 3.3, or 31% of ωB97M-V's value. They share the structures and the model of the water, whose errors aren't in that spread."}, {"model": "with no outer waters", "equation": "[Fe(H₂O)₆]²⁺ + C₆H₅O₇³⁻ ⇌ [Fe(C₆H₅O₇)(H₂O)₃]⁻ + 3 H₂O", "known_error": "Against 553 binding constants that were measured, or follow from measured constants, ωB97M-V's values with no outer waters were 9.3 powers of ten off on average (185% of their mean size), with a mean error of +9.3. The other methods' average misses were: PBE0-D3(BJ) 10.0, r²SCAN-D4 10.1, LC-ωPBE-D3(BJ) 10.4, CCSD(T) 9.1 (on 188). Between like-charged cases that differ only in the ion or the ligand, the 2741 changes were off by 121% of their measured mean size, and 93% of the 1754 of a power of ten or more had the right sign. Within one oxidation state, the 2708 changes were off by 120% of their measured mean size, and 93% of the 1736 of a power of ten or more had the right sign. The check of ωB97M-V, whose marks were 2 powers of ten, 50% and 85%, was missed. For the 80 with a ligand that we class, like this one, as binding by three or more donors, the mean error was +16.8, with a standard deviation of 9.9. For the 16 with this case's charges, the mean error was +13.9, with a standard deviation of 3.7. For the 8 with this ion, the mean error was +8.9, with a standard deviation of 8.7. For the 14 with this ligand, the mean error was +14.1, with a standard deviation of 5.5.", "log₁₀ K of binding": {"ωB97M-V": 19.3, "PBE0-D3(BJ)": 20.4, "r²SCAN-D4": 20.5, "LC-ωPBE-D3(BJ)": 21.0}, "agreement": "The 4 methods agree in sign, and span 1.7, or 9% of ωB97M-V's value. They share the structures and the model of the water, whose errors aren't in that spread.", "in_another_continuum": {"ωB97M-V in C-PCM": 28.1}}], "free_energy's_parts_kJ_per_mol": {"ωB97M-V energy in a vacuum": -2083.6, "ωB97M-V SMD solvation": 2005.6, "B3LYP-D4 nuclear motion, with spin and symmetry": -32.4, "total with no outer waters": -110.4, "ωB97M-V change to the model with outer waters": 50.1, "total with 12 outer waters": -60.2}, "species": [{"species": "[Fe(H₂O)₆]²⁺", "spin": "quintet", "spins_tried": ["quintet"], "ωB97M-V_⟨S²⟩": 6.005, "coordination_number": 6, "shape": "octahedral", "bonds_to_the_centre": [{"donor": "H₂O", "B3LYP-D4_lengths_Å": [2.141, 2.148, 2.154, 2.154, 2.155, 2.157], "ωB97M-V_bond_orders": [0.17, 0.17, 0.16, 0.16, 0.16, 0.16]}], "ωB97M-V_charges_e": {"Fe": 1.45, "H₂O, on average": 0.09}, "ωB97M-V_spin_on_the_centre": 3.8, "most_positive_proton": {"on": "O", "ωB97M-V_charge_e": 0.437, "B3LYP-D4_bond_length_Å": 0.971}, "ωB97M-V_levels_eV": {"highest filled": -8.986, "lowest empty": 0.289}, "ωB97M-V_dipole_D": 6.34, "ωB97M-V_SMD_solvation_energy_kJ_per_mol": -913.9, "B3LYP-D4_zero_point_energy_kJ_per_mol": 380.4, "symmetry_number": 24, "searched": {"relaxations by the learned potential": 264, "constitutions ranked by DFT": 10, "forms that DFT began to relax": 6}, "other_forms": [{"form": "[Fe(H₂O)₅]²⁺", "spin": "quintet", "shape": "trigonal bipyramidal", "donors": {"H₂O": 5}, "free_energy_above_it_with_no_outer_waters_kJ_per_mol": {"ωB97M-V": 20.1, "PBE0-D3(BJ)": 16.0, "r²SCAN-D4": 21.0, "LC-ωPBE-D3(BJ)": 14.2}}], "its_clusters_with_outer_waters": [{"hydrogen_bonds_given_to_the_outer_waters": 12, "hydrogen_bonds_taken_from_them": 2, "ωB97M-V_charge_on_them_e": 0.67, "B3LYP-D4_bonds_to_the_centre_Å": {"H₂O": [2.131, 2.146, 2.166, 2.175, 2.197, 2.209]}, "ωB97M-V_chemical_potential_less_that_with_no_outer_waters_kJ_per_mol": -25.3}, {"hydrogen_bonds_given_to_the_outer_waters": 11, "hydrogen_bonds_taken_from_them": 3, "ωB97M-V_charge_on_them_e": 0.6, "B3LYP-D4_bonds_to_the_centre_Å": {"H₂O": [2.154, 2.155, 2.157, 2.172, 2.178, 2.193]}, "ωB97M-V_chemical_potential_less_that_with_no_outer_waters_kJ_per_mol": -16.6}, {"hydrogen_bonds_given_to_the_outer_waters": 12, "hydrogen_bonds_taken_from_them": 3, "ωB97M-V_charge_on_them_e": 0.61, "B3LYP-D4_bonds_to_the_centre_Å": {"H₂O": [2.089, 2.152, 2.157, 2.18, 2.237, 2.241]}, "ωB97M-V_chemical_potential_less_that_with_no_outer_waters_kJ_per_mol": -15.1}]}, {"species": "C₆H₅O₇³⁻", "spin": "singlet", "the_ligands'_movable_protons_are_on": {"alcohol O": 1}, "most_positive_proton": {"on": "O", "ωB97M-V_charge_e": 0.385, "B3LYP-D4_bond_length_Å": 0.98}, "ωB97M-V_most_negative_donor's_charge_e": -0.79, "ωB97M-V_levels_eV": {"highest filled": -9.117, "lowest empty": 1.081}, "ωB97M-V_dipole_D": 4.81, "ωB97M-V_SMD_solvation_energy_kJ_per_mol": -1658.4, "B3LYP-D4_zero_point_energy_kJ_per_mol": 300.8, "symmetry_number": 1, "searched": {"relaxations by the learned potential": 264, "constitutions ranked by DFT": 3, "forms that DFT began to relax": 4}, "its_clusters_with_outer_waters": [{"hydrogen_bonds_given_to_the_outer_waters": 0, "hydrogen_bonds_taken_from_them": 10, "ωB97M-V_charge_on_them_e": -0.82, "ωB97M-V_chemical_potential_less_that_with_no_outer_waters_kJ_per_mol": -39.9}, {"hydrogen_bonds_given_to_the_outer_waters": 0, "hydrogen_bonds_taken_from_them": 12, "ωB97M-V_charge_on_them_e": -0.9, "ωB97M-V_chemical_potential_less_that_with_no_outer_waters_kJ_per_mol": -43.4}, {"hydrogen_bonds_given_to_the_outer_waters": 0, "hydrogen_bonds_taken_from_them": 12, "ωB97M-V_charge_on_them_e": -0.86, "ωB97M-V_chemical_potential_less_that_with_no_outer_waters_kJ_per_mol": -43.7}]}, {"species": "[Fe(C₆H₅O₇)(H₂O)₃]⁻", "spin": "quintet", "spins_tried": ["quintet"], "ωB97M-V_⟨S²⟩": 6.006, "coordination_number": 6, "shape": "octahedral", "opposite_each_other": ["H₂O and alcohol OH of C₆H₅O₇", "H₂O and carboxyl O (like atom 2) of C₆H₅O₇", "H₂O and carboxyl O (like atom 4) of C₆H₅O₇"], "bonds_to_the_centre": [{"donor": "carboxyl O (like atom 4) of C₆H₅O₇", "B3LYP-D4_lengths_Å": [2.058], "ωB97M-V_bond_orders": [0.22]}, {"donor": "carboxyl O (like atom 2) of C₆H₅O₇", "B3LYP-D4_lengths_Å": [2.105], "ωB97M-V_bond_orders": [0.19]}, {"donor": "alcohol OH of C₆H₅O₇", "B3LYP-D4_lengths_Å": [2.151], "ωB97M-V_bond_orders": [0.15]}, {"donor": "H₂O", "B3LYP-D4_lengths_Å": [2.17, 2.184, 2.193], "ωB97M-V_bond_orders": [0.15, 0.14, 0.14]}], "ωB97M-V_charges_e": {"Fe": 1.41, "C₆H₅O₇": -2.66, "H₂O, on average": 0.08}, "ωB97M-V_spin_on_the_centre": 3.77, "the_ligands'_movable_protons_are_on": {"alcohol O, bound to the centre": 1}, "most_positive_proton": {"on": "O", "ωB97M-V_charge_e": 0.433, "B3LYP-D4_bond_length_Å": 0.971}, "ωB97M-V_levels_eV": {"highest filled": -8.228, "lowest empty": 0.619}, "ωB97M-V_dipole_D": 25.88, "ωB97M-V_SMD_solvation_energy_kJ_per_mol": -474.4, "B3LYP-D4_zero_point_energy_kJ_per_mol": 498.5, "symmetry_number": 0.5, "searched": {"relaxations by the learned potential": 1232, "constitutions ranked by DFT": 128, "forms that DFT began to relax": 30}, "other_forms": [{"form": "[Fe(C₆H₅O₇)(H₂O)₂]⁻", "spin": "quintet", "shape": "trigonal bipyramidal", "donors": {"alcohol OH of C₆H₅O₇": 1, "carboxyl O (like atom 4) of C₆H₅O₇": 1, "carboxyl O (like atom 2) of C₆H₅O₇": 1, "H₂O": 2}, "the_ligands'_movable_protons_are_on": {"alcohol O, bound to the centre": 1}, "free_energy_above_it_with_no_outer_waters_kJ_per_mol": {"ωB97M-V": 16.8, "PBE0-D3(BJ)": 10.4, "r²SCAN-D4": 14.8, "LC-ωPBE-D3(BJ)": 9.2}}, {"form": "[Fe(C₆H₅O₇)(H₂O)₄]⁻", "spin": "quintet", "shape": "octahedral", "donors": {"carboxyl O (like atom 4) of C₆H₅O₇": 2, "H₂O": 4}, "the_ligands'_movable_protons_are_on": {"alcohol O": 1}, "free_energy_above_it_with_no_outer_waters_kJ_per_mol": {"ωB97M-V": 39.3, "PBE0-D3(BJ)": 42.6, "r²SCAN-D4": 35.3, "LC-ωPBE-D3(BJ)": 49.5}}], "B3LYP-D4_harmonic_wavenumbers_cm⁻¹": "38 49 57 60 66 76 88 93 102 109 119 127 131 164 172 192 199 224 245 272 276 299 306 315 324 335 363 390 412 419 456 502 519 528 543 545 577 621 683 728 752 829 843 889 914 944 955 959 1071 1090 1170 1198 1276 1306 1317 1377 1394 1398 1416 1419 1459 1580 1581 1582 1588 1604 1625 2956 3052 3055 3122 3151 3748 3755 3757 3824 3829 3832", "B3LYP-D4_atoms_Å": "Fe 0.000 0.000 0.000; O -1.149 1.440 1.111; C -2.478 1.393 0.563; C -3.192 2.710 0.911; C -2.430 3.965 0.465; O -3.082 4.981 0.132; O -1.154 3.905 0.494; C -3.215 0.203 1.192; C -2.619 -1.201 1.043; O -1.409 -1.353 0.647; O -3.350 -2.162 1.357; C -2.402 1.209 -0.987; O -1.298 0.777 -1.464; O -3.414 1.462 -1.665; H -4.205 2.717 0.492; H -3.287 2.765 2.009; H -4.245 0.173 0.809; H -3.291 0.389 2.277; O 1.426 1.560 -0.586; O 1.410 -0.535 1.581; O 1.023 -1.395 -1.311; H 1.703 -1.460 1.612; H 2.196 1.628 0.001; H 1.772 -1.897 -0.953; H -0.861 2.395 0.947; H 1.031 2.447 -0.592; H 0.471 -2.046 -1.771; H 1.119 -0.329 2.483", "its_clusters_with_outer_waters": [{"hydrogen_bonds_given_to_the_outer_waters": 6, "hydrogen_bonds_taken_from_them": 9, "ωB97M-V_charge_on_them_e": -0.23, "B3LYP-D4_bonds_to_the_centre_Å": {"carboxyl O (like atom 4) of C₆H₅O₇": [2.106], "carboxyl O (like atom 2) of C₆H₅O₇": [2.133], "alcohol OH of C₆H₅O₇": [2.224], "H₂O": [2.11, 2.138, 2.174]}, "ωB97M-V_chemical_potential_less_that_with_no_outer_waters_kJ_per_mol": -38.3}], "the_first_cluster's_B3LYP-D4_atoms_Å": "Fe 0.000 0.000 0.000; O -1.143 1.336 1.362; C -2.502 1.354 0.890; C -3.183 2.648 1.374; C -2.445 3.928 0.979; O -3.086 4.950 0.682; O -1.157 3.867 1.010; C -3.218 0.136 1.483; C -2.555 -1.225 1.313; O -1.488 -1.351 0.631; O -3.111 -2.200 1.880; C -2.520 1.285 -0.668; O -1.423 0.990 -1.243; O -3.596 1.503 -1.256; H -4.219 2.684 1.018; H -3.207 2.623 2.476; H -4.234 0.065 1.065; H -3.341 0.293 2.566; O 1.427 1.484 -0.461; O 1.479 -0.933 1.292; O 0.505 -1.348 -1.581; H 1.875 -1.710 0.827; H 2.076 1.625 0.265; H 1.277 -1.940 -1.546; H -0.843 2.292 1.283; H 1.090 2.380 -0.736; H 0.340 -1.038 -2.496; H 1.121 -1.281 2.161; O 1.610 2.383 4.013; H 2.132 2.028 3.259; H 1.214 3.223 3.680; O -1.281 -3.779 3.141; H -1.682 -4.302 3.850; H -2.024 -3.288 2.709; O 0.407 3.858 -1.186; H -0.191 4.001 -0.411; H 1.029 4.600 -1.171; O 2.958 1.282 1.823; H 3.921 1.177 1.831; H 2.583 0.371 1.723; O 0.362 4.697 3.129; H 0.955 5.393 2.809; H -0.195 4.458 2.350; O 2.138 -3.123 -0.193; H 2.836 -3.775 -0.037; H 1.282 -3.557 0.064; O -3.630 0.549 -3.885; H -2.700 0.295 -4.033; H -3.625 0.912 -2.969; O -0.370 -3.903 0.452; H -0.516 -4.181 1.377; H -0.789 -3.009 0.435; O -5.357 -1.916 3.423; H -4.552 -2.012 2.857; H -5.674 -2.822 3.553; O -0.718 0.032 -3.664; H -0.215 0.691 -4.165; H -1.017 0.500 -2.843; O 0.540 -1.728 3.640; H -0.138 -2.434 3.536; H 0.051 -0.895 3.859; O -0.602 0.728 4.031; H 0.199 1.304 4.108; H -0.910 0.907 3.117"}], "run_times": ["a search by a learned potential (OrbMol-v2, with a cheap continuum), with single points by B3LYP-D4 in C-PCM water in PySCF, 2 runs (3 to 22 atoms): 18 to 228 s each on 8 vCPUs (AMD EPYC).", "relaxation of the likeliest forms by B3LYP-D4 in C-PCM water, in PySCF, 3 runs (18 to 22 atoms): 346 to 1,075 s each on 8 vCPUs (AMD EPYC).", "a search by a learned potential (OrbMol-v2, with a cheap continuum), with single points and forces by B3LYP-D4 in C-PCM water in PySCF (22 atoms): 222 s on 8 vCPUs (AMD EPYC).", "relaxation of the likeliest forms by B3LYP-D4 in C-PCM water, in PySCF (3 atoms): 17 s on 4 vCPUs (AMD EPYC).", "vibrations by B3LYP-D4 in C-PCM water, in PySCF (3 atoms): 5 s on 4 vCPUs (AMD EPYC).", "def2-TZVPD single points in PySCF, in four functionals in SMD water, and in ωB97M-V also in C-PCM and a vacuum, 10 runs (3 to 19 atoms): 11 to 808 s each on 4 vCPUs (AMD EPYC).", "vibrations by B3LYP-D4 in C-PCM water, in PySCF, 5 runs (16 to 25 atoms): 232 to 1,393 s each on 16 vCPUs (AMD EPYC).", "a search of outer waters by a learned potential (OrbMol-v2, with a cheap continuum), 7 runs (54 to 64 atoms): 600 to 1,425 s each on 32 vCPUs (AMD EPYC, Intel Xeon).", "relaxation with outer waters by B3LYP-D4 in C-PCM water, in PySCF, 6 runs (54 to 55 atoms): 632 to 2,263 s each on 16 vCPUs (AMD EPYC, Intel Xeon).", "vibrations with outer waters by B3LYP-D4 in C-PCM water, in PySCF, 21 runs (54 to 64 atoms): 1,563 to 5,257 s each on 32 vCPUs (AMD EPYC, Intel Xeon).", "def2-TZVPD single points in PySCF, in three functionals in SMD water, 3 runs (55 atoms): 1,197 to 1,349 s each on 16 vCPUs (AMD EPYC, Intel Xeon).", "a search by a learned potential (OrbMol-v2, with a cheap continuum), with single points by B3LYP-D4 in C-PCM water in PySCF, 2 runs (18 to 34 atoms): 146 to 2,028 s each on 16 vCPUs (AMD EPYC, Intel Xeon).", "def2-TZVPD single points in PySCF, in three functionals in SMD water, 3 runs (54 atoms): 712 to 815 s each on 32 vCPUs (AMD EPYC).", "relaxation of the likeliest forms by B3LYP-D4 in C-PCM water, in PySCF, 4 runs (28 to 34 atoms): 2,278 to 4,473 s each on 16 vCPUs (AMD EPYC, Intel Xeon).", "a search by a learned potential (OrbMol-v2, with a cheap continuum), with single points and forces by B3LYP-D4 in C-PCM water in PySCF (34 atoms): 3,134 s on 16 vCPUs (AMD EPYC).", "a search by a learned potential (OrbMol-v2, with a cheap continuum and a closed-shell stand-in for the centre), with single points by B3LYP-D4 in C-PCM water in PySCF (31 atoms): 1,736 s on 16 vCPUs (Intel Xeon).", "a search by a learned potential (OrbMol-v2, with a cheap continuum and a closed-shell stand-in for the centre), with single points and forces by B3LYP-D4 in C-PCM water in PySCF (34 atoms): 2,406 s on 16 vCPUs (AMD EPYC).", "def2-TZVPD single points in PySCF, in four functionals in SMD water, and in ωB97M-V also in C-PCM and a vacuum, 6 runs (25 to 31 atoms): 1,316 to 2,408 s each on 8 vCPUs (AMD EPYC, Intel Xeon).", "def2-TZVPD single points in PySCF, in four functionals in SMD water, and in ωB97M-V also in C-PCM and a vacuum (34 atoms): 1,506 s on 16 vCPUs (Intel Xeon).", "vibrations by B3LYP-D4 in C-PCM water, in PySCF, 2 runs (28 to 31 atoms): 1,292 to 2,105 s each on 32 vCPUs (AMD EPYC, Intel Xeon).", "relaxation with outer waters by B3LYP-D4 in C-PCM water, in PySCF, 2 runs (64 atoms): 2,109 to 6,446 s each on 32 vCPUs (AMD EPYC, Intel Xeon).", "a search of outer waters by a learned potential (OrbMol-v2, with a cheap continuum), with a closed-shell stand-in for the centre (64 atoms): 2,283 s on 32 vCPUs (AMD EPYC).", "def2-TZVPD single points in PySCF, in three functionals in SMD water (64 atoms): 1,375 s on 60 vCPUs (Intel Xeon)."]}